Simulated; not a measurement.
{"material": "I4/mmm Gd₂BiO₂(101) on Fd-3m Bi₂Ru₂O₇(111)", "family": "joints between two conductors", "design": {"substrate": "Bi2Ru2O7", "film": "Gd2BiO2", "fit": 1}, "method": "One abrupt interface between two stoichiometric slabs in vacuum, at 0 K, with the film strained to the substrate. Indices are on the axes of each space group's standard setting. Each crystal was relaxed beforehand in r²SCAN+rVV10 in VASP. The learned potential PET-MAD ranked its faces and endings, and with D3 chose the arrangement, and but for magnetic metals and some other magnets set the film's thinning and inner displacements and each slab's far face, which DFT holds as they are. r²SCAN+rVV10 in our DFT code (PAW, 480 eV, dipole correction) relaxed up to 6 Å on each side of the interface, and the same atoms of each slab alone, for up to three pairs of endings. The values are those of the pair with the highest work of separation less the cost of its two cuts, which is the potential's less what the bare slabs gain in DFT. That pair's bare substrate is then looked up in a table, made once beforehand, of the slabs that this library's calculations relaxed for the same cut of that face. The lowest in the same cell and on the same k-mesh is taken, unless one on another mesh, or in a smaller cell that tiles this one, is clearly lower. Any with more paired anions is passed over. The table's slab is run as it stands, in this cell and on this k-mesh, and here it's 0.09 J/m² lower than the search's own. So the work of separation, the substrate's bare levels and the contact potential are that slab's. The bare film is the search's own, and may not be its lowest.", "check_against_measurements": {"summary": "The works were compared with published values for 30 pairs. The 6 pairs of solid elements, whose values rest on estimated surface energies, were 0.27 J/m² off (root mean square), but the 24 of a metal on a carbide, nitride or boride, mostly measured as liquid drops and then raised by 28% (the median by which the solid metals' calculated surface energies exceed their liquids' measured surface tensions), were 1.3 J/m² too high on average, and their differences hardly beat predicting none (1.15 against 1.26 J/m²). The work functions of 41 faces, nearly all of elements, were 0.31 eV off, and 0.11 eV too low on average. Works between other compounds, and the distance, are unchecked. About a fifth of the library was added after this comparison: most of its magnets, ordered alloys and semimetals, every crystal of over 24 atoms, and those with Pr, Nd or a noble gas.", "properties": {"work of separation": {"bar": "missed, with an error in a change of 1.18 J/m², against a bar of 0.45 and 1.44 for predicting no change", "least_change_taken_as_resolved": "1.45 J/m²"}, "contact potential": {"bar": "missed, with an error in a change of 0.41 eV, against a bar of 0.30 and 0.82 for predicting no change", "least_change_taken_as_resolved": "0.45 eV"}}}, "known_limit": "Where our DFT code holds a lanthanide's 4f shell in the core, it uses pslibrary's PAW files with an added f projector. That projector was set by agreement with VASP, so a repeat in VASP isn't wholly independent.", "warnings": ["The 4f electrons of Gd are held in the core, as for a trivalent atom, by pslibrary's PAW files with an added f projector that was set by agreement with VASP.", "Nothing tests how far the two crystals would react in time, or whether this interface could be grown. Other faces, endings or oxygen contents can give very different values."], "caution": "Some of these results are doubtful; see the notes after them.", "substrate": {"formula": "Bi2Ru2O7", "space_group": "Fd-3m", "lattice_lengths_A": [10.266, 10.266, 10.266], "face": "(111)", "cells_in_the_ending": 1, "outer_planes_before_relaxing": "O₄, Bi₃Ru at 1.0 Å, O₄ at 2.0 Å", "on_the_relaxed_bare_face": "each element's outermost atom lies at a depth of 0.0 Å for Bi, 0.1 Å for O and 1.2 Å for Ru", "bare_work_function_eV": 4.99}, "film": {"formula": "Gd2BiO2", "space_group": "I4/mmm", "lattice_lengths_A": [3.882, 3.882, 13.511], "face": "(101)", "cells_in_the_ending": 1, "outer_planes_before_relaxing": "O, Gd at 0.3 Å, Gd at 1.6 Å, O at 1.9 Å", "on_the_relaxed_bare_face": "each element's outermost atom lies at a depth of 0.0 Å for O, 0.5 Å for Gd and 2.5 Å for Bi", "note": "The lattice lengths are the unstrained crystal's, and the bare levels the strained film's.", "bare_work_function_eV": 2.04}, "fit": "5 cells of Gd₂BiO₂(101) on 3 of Bi₂Ru₂O₇(111), with [11-1] along [10-1], in 136.9 Å² and 232 atoms; the film is strained by +4.3% and −3.8% in the plane and +0.6% along its normal", "values": {"work_of_separation_J_per_m2": 1.85, "shortest_distance_across_A": 2.21, "contact_potential_eV": -2.95}, "standard_errors": {}, "definitions": {"work_of_separation_J_per_m2": "The energy to part the interface into two relaxed slabs, with the film still strained.", "shortest_distance_across_A": "The shortest distance between an atom of the substrate and one of the film.", "contact_potential_eV": "The film's work function less the substrate's, on the bare faces that join."}, "search": ["the learned potential PET-MAD, with D3's dispersion, relaxed 96 placings of 6 pairs of endings, and has a work of separation of 1.95 J/m² for this one, against its own bare slabs", "Bi₂Ru₂O₇ ends, before relaxing and in one cell of its face, in O₄, Bi₃Ru at 1.0 Å, O₄ at 2.0 Å", "Gd₂BiO₂ ends, before relaxing and in one cell of its face, in O, Gd at 0.3 Å, Gd at 1.6 Å, O at 1.9 Å", "the potential has no spin, and was given Y in place of Gd"], "other_endings": ["with Gd₂BiO₂ ending in Gd, O at 0.3 Å, Bi at 1.2 Å, O at 2.2 Å, the search's own cells rank 0.51 J/m² behind in the same DFT, and that pair was taken no further", "with Gd₂BiO₂ ending in Bi, O at 0.9 Å, Gd at 1.2 Å, Gd at 2.5 Å, the search's own cells rank 0.79 J/m² behind in the same DFT, and that pair was taken no further"], "bonding": "shortest distance across 2.21 Å (Gd–O, the film's atom first); contacts within 1.17 times their covalent radii and 0.7 Å of both atoms' shortest: Gd–O 11.0 per nm² at 2.21–2.81 Å, O–Bi 2.2 per nm² at 2.28–2.42 Å", "structure": {"cell_A": [[7.259, 0.0, 0.0], [-3.63, 18.86, 0.0], [0.0, 0.0, 38.4]], "symbols": "O O O Bi Ru Ru Ru O O O O O O O Bi Bi Bi Ru O O O O O O O Bi Ru Ru Ru O O O O O O O Bi Bi Bi Ru O O O O O O O Bi Ru Ru Ru O O O O O O O Bi Bi Bi Ru O O O O O O O Bi Ru Ru Ru O O O O O O O Bi Bi Bi Ru O O O O O O O Bi Ru Ru Ru O O O O O O O Bi Bi Bi Ru O O O O O O O Bi Ru Ru Ru O O O O O O O Bi Bi Bi Ru O O O O Bi O Gd Gd O Bi O Gd Gd O Bi O Gd Gd O Bi O Gd Gd O Bi O Gd Gd O Bi O Gd Gd O Bi O Gd Gd O Bi O Gd Gd O Bi O Gd Gd O Bi O Gd Gd O Bi O Gd Gd O Bi O Gd Gd O Bi O Gd Gd O Bi O Gd Gd O Bi O Gd Gd O Bi O Gd Gd O Bi O Gd Gd O Bi O Gd Gd O Bi O Gd Gd O Bi O Gd Gd O", "substrate_atoms": 132, "positions_from_the_learned_potential_A": [[0.07, 2.6, 6.93], [5.92, 5.05, 6.91], [1.5, 5.06, 6.89], [3.4, 6.18, 6.93], [1.82, 3.17, 7.36], [5.57, 3.22, 7.3], [0.02, 6.28, 7.36], [3.67, 3.84, 7.34], [5.16, 1.26, 7.36], [2.3, 1.33, 7.81], [1.53, 3.34, 9.25], [0.02, 5.95, 9.25], [5.77, 3.33, 9.2], [3.61, 6.28, 9.01], [5.56, 1.07, 10.34], [1.84, 1.06, 10.07], [3.68, 4.29, 10.35], [0.01, 4.2, 10.18], [3.66, 2.12, 10.83], [5.77, 5.01, 11.22], [-0.03, 2.48, 11.22], [1.51, 5.06, 11.22], [3.6, 4.6, 12.62], [5.75, 0.91, 12.65], [1.51, 0.87, 12.76], [3.57, 1.95, 13.2], [5.41, 5.25, 13.12], [1.78, 5.2, 13.15], [0.03, 2.11, 13.17], [-0.04, 5.89, 13.55], [1.44, 3.35, 13.58], [5.76, 3.32, 13.65], [4.9, 5.26, 14.95], [-0.15, 1.74, 15.11], [2.04, 5.46, 15.15], [3.7, 2.19, 15.52], [1.89, 3.35, 16.33], [5.58, 3.32, 15.84], [0.3, 6.25, 16.4], [-0.01, 0.08, 16.15], [1.48, 3.66, 18.57], [6.12, 0.97, 17.65], [3.66, 4.36, 17.06], [1.49, 1.06, 17.2], [3.7, 8.88, 6.93], [2.29, 11.34, 6.91], [-2.13, 11.35, 6.89], [-0.23, 12.47, 6.93], [-1.81, 9.46, 7.36], [1.94, 9.51, 7.3], [3.65, 12.56, 7.36], [0.04, 10.13, 7.34], [1.53, 7.54, 7.36], [-1.33, 7.62, 7.81], [5.16, 9.62, 9.25], [3.65, 12.24, 9.25], [2.14, 9.61, 9.2], [-0.02, 12.57, 9.01], [1.93, 7.36, 10.34], [5.47, 7.35, 10.07], [0.05, 10.58, 10.35], [3.64, 10.49, 10.18], [0.03, 8.41, 10.83], [2.14, 11.3, 11.22], [3.6, 8.77, 11.22], [-2.12, 11.35, 11.22], [0.01, 10.97, 12.65], [2.09, 7.17, 12.69], [5.09, 7.16, 12.76], [-0.06, 8.14, 13.17], [1.81, 11.58, 13.19], [-1.8, 11.54, 13.18], [3.64, 8.42, 13.17], [3.64, 12.19, 13.64], [5.08, 9.66, 13.65], [2.15, 9.66, 13.71], [1.4, 11.7, 15.17], [3.57, 8.1, 15.18], [-1.44, 11.84, 15.16], [0.27, 8.03, 15.36], [5.42, 9.3, 16.08], [1.84, 9.56, 15.89], [3.93, 12.63, 16.05], [3.65, 6.26, 16.03], [3.67, 10.55, 16.66], [2.29, 7.0, 17.39], [-0.17, 11.17, 17.68], [5.41, 7.12, 16.65], [0.07, 15.17, 6.93], [-1.34, 17.63, 6.91], [1.5, 17.63, 6.89], [3.4, 18.76, 6.93], [1.82, 15.74, 7.36], [-1.69, 15.8, 7.3], [0.02, 18.85, 7.36], [3.67, 16.42, 7.34], [-2.1, 13.83, 7.36], [2.3, 13.9, 7.81], [1.53, 15.91, 9.25], [0.02, 18.52, 9.25], [-1.49, 15.9, 9.2], [3.61, 18.85, 9.01], [-1.7, 13.64, 10.34], [1.84, 13.63, 10.07], [3.68, 16.87, 10.35], [0.01, 16.77, 10.18], [3.66, 14.69, 10.83], [-1.49, 17.59, 11.22], [-0.03, 15.06, 11.22], [1.51, 17.63, 11.22], [3.66, 17.11, 12.67], [-1.43, 13.41, 12.66], [1.52, 13.48, 12.71], [3.46, 14.76, 13.17], [-1.75, 17.84, 13.14], [1.85, 17.86, 13.23], [0.01, 14.67, 13.17], [0.03, 18.54, 13.59], [1.52, 15.92, 13.68], [-1.47, 15.94, 13.71], [-2.03, 18.18, 15.14], [0.24, 14.23, 15.08], [2.39, 18.13, 15.01], [3.53, 15.08, 15.49], [1.57, 15.69, 16.18], [-1.83, 15.97, 15.97], [3.25, 0.05, 16.53], [0.02, 12.65, 16.23], [-0.51, 17.39, 18.2], [-1.47, 13.74, 17.08], [-3.23, 17.23, 17.2], [1.39, 13.81, 17.31], [4.73, 12.71, 31.51], [1.21, 11.7, 31.32], [1.78, 13.77, 31.02], [-0.97, 15.17, 29.71], [0.43, 13.49, 29.36], [3.9, 12.52, 28.49], [-0.51, 15.25, 27.51], [0.9, 13.57, 27.18], [-2.12, 14.88, 26.0], [-0.7, 13.25, 25.68], [2.84, 12.24, 24.75], [-1.61, 15.01, 23.81], [-0.19, 13.37, 23.48], [4.33, 14.76, 22.08], [-1.62, 13.05, 21.81], [1.72, 11.75, 21.24], [-2.64, 14.75, 19.82], [-1.4, 12.99, 19.24], [2.51, 14.12, 19.16], [3.84, 12.56, 18.41], [4.0, 16.48, 31.51], [0.48, 15.48, 31.32], [1.06, 17.54, 31.02], [1.93, 0.08, 29.71], [-0.29, 17.26, 29.36], [3.17, 16.29, 28.49], [2.39, 0.16, 27.51], [0.17, 17.34, 27.18], [-2.84, 18.66, 26.0], [-1.42, 17.02, 25.68], [2.11, 16.01, 24.75], [-2.34, 18.78, 23.81], [-0.91, 17.15, 23.48], [3.51, 18.52, 22.14], [-2.3, 16.85, 21.75], [1.35, 15.78, 21.75], [3.6, 18.56, 19.94], [-2.47, 16.88, 19.25], [1.54, 18.3, 19.03], [2.25, 16.21, 18.85], [6.91, 1.39, 31.51], [3.39, 0.39, 31.32], [3.96, 2.45, 31.02], [1.21, 3.85, 29.71], [2.61, 2.17, 29.36], [6.07, 1.2, 28.49], [1.67, 3.93, 27.51], [3.08, 2.25, 27.18], [0.06, 3.57, 26.0], [1.48, 1.93, 25.68], [5.02, 0.93, 24.75], [0.57, 3.69, 23.81], [1.99, 2.06, 23.48], [6.31, 3.27, 22.24], [0.6, 1.73, 21.8], [4.12, 0.89, 21.64], [6.36, 3.13, 20.05], [0.63, 1.73, 19.26], [4.33, 3.34, 19.03], [3.7, 1.25, 19.2], [6.18, 5.16, 31.51], [2.66, 4.16, 31.32], [3.24, 6.23, 31.02], [0.48, 7.62, 29.71], [1.89, 5.94, 29.36], [5.35, 4.97, 28.49], [0.94, 7.7, 27.51], [2.35, 6.02, 27.18], [-0.67, 7.34, 26.0], [0.76, 5.7, 25.68], [4.29, 4.7, 24.75], [-0.16, 7.47, 23.81], [1.26, 5.83, 23.48], [5.77, 7.21, 22.02], [-0.22, 5.37, 21.84], [3.37, 5.15, 21.38], [-0.85, 7.28, 19.88], [0.17, 5.19, 19.65], [4.47, 6.85, 18.62], [5.7, 5.06, 18.45], [5.46, 8.94, 31.51], [1.94, 7.93, 31.32], [2.51, 10.0, 31.02], [-0.25, 11.39, 29.71], [1.16, 9.72, 29.36], [4.62, 8.74, 28.49], [0.22, 11.47, 27.51], [1.62, 9.79, 27.18], [-1.39, 11.11, 26.0], [0.03, 9.48, 25.68], [3.56, 8.47, 24.75], [-0.88, 11.24, 23.81], [0.54, 9.6, 23.48], [4.9, 10.99, 22.2], [-0.92, 9.32, 21.83], [2.55, 8.31, 21.18], [-1.97, 11.02, 20.04], [-0.49, 9.51, 19.51], [3.51, 10.5, 18.91], [4.95, 9.0, 18.36]], "relaxed_positions_A": [[0.07, 2.6, 6.93], [5.92, 5.05, 6.91], [1.5, 5.06, 6.89], [3.4, 6.18, 6.93], [1.82, 3.17, 7.36], [5.57, 3.22, 7.3], [0.02, 6.28, 7.36], [3.67, 3.84, 7.34], [5.16, 1.26, 7.36], [2.3, 1.33, 7.81], [1.53, 3.34, 9.25], [0.02, 5.95, 9.25], [5.77, 3.33, 9.2], [3.61, 6.28, 9.01], [5.56, 1.07, 10.34], [1.84, 1.06, 10.07], [3.68, 4.29, 10.35], [0.01, 4.2, 10.18], [3.66, 2.12, 10.83], [5.77, 5.01, 11.22], [-0.03, 2.48, 11.22], [1.51, 5.06, 11.22], [3.64, 4.57, 12.62], [5.79, 0.87, 12.63], [1.51, 0.86, 12.7], [3.5, 2.03, 13.18], [5.45, 5.25, 13.12], [1.83, 5.2, 13.18], [0.03, 2.09, 13.15], [-0.01, 5.88, 13.67], [1.46, 3.32, 13.5], [5.76, 3.32, 13.64], [5.13, 5.25, 15.06], [-0.21, 1.61, 15.03], [2.31, 5.35, 15.06], [3.64, 2.16, 15.54], [1.92, 3.41, 16.49], [5.58, 3.07, 15.84], [-0.24, 6.06, 16.01], [0.0, 0.05, 16.15], [1.57, 3.72, 18.59], [5.69, 0.83, 17.39], [3.73, 4.39, 17.15], [1.54, 1.09, 17.27], [3.7, 8.88, 6.93], [2.29, 11.34, 6.91], [-2.13, 11.35, 6.89], [-0.23, 12.47, 6.93], [-1.81, 9.46, 7.36], [1.94, 9.51, 7.3], [3.65, 12.56, 7.36], [0.04, 10.13, 7.34], [1.53, 7.54, 7.36], [-1.33, 7.62, 7.81], [5.16, 9.62, 9.25], [3.65, 12.24, 9.25], [2.14, 9.61, 9.2], [-0.02, 12.57, 9.01], [1.93, 7.36, 10.34], [5.47, 7.35, 10.07], [0.05, 10.58, 10.35], [3.64, 10.49, 10.18], [0.03, 8.41, 10.83], [2.14, 11.3, 11.22], [3.6, 8.77, 11.22], [-2.12, 11.35, 11.22], [0.01, 10.91, 12.69], [2.12, 7.16, 12.65], [5.1, 7.12, 12.75], [-0.03, 8.33, 13.2], [1.83, 11.55, 13.21], [-1.8, 11.55, 13.2], [3.65, 8.41, 13.15], [3.64, 12.18, 13.65], [5.08, 9.66, 13.53], [2.13, 9.63, 13.75], [1.46, 11.78, 15.21], [3.48, 7.92, 15.02], [-1.41, 11.86, 15.2], [0.29, 7.99, 15.37], [5.81, 9.8, 16.36], [2.04, 9.14, 16.05], [3.48, 12.57, 16.03], [3.67, 6.24, 16.0], [3.77, 10.46, 16.69], [2.67, 7.32, 17.34], [-0.39, 11.24, 17.72], [5.37, 7.2, 16.64], [0.07, 15.17, 6.93], [-1.34, 17.63, 6.91], [1.5, 17.63, 6.89], [3.4, 18.76, 6.93], [1.82, 15.74, 7.36], [-1.69, 15.8, 7.3], [0.02, 18.85, 7.36], [3.67, 16.42, 7.34], [-2.1, 13.83, 7.36], [2.3, 13.9, 7.81], [1.53, 15.91, 9.25], [0.02, 18.52, 9.25], [-1.49, 15.9, 9.2], [3.61, 18.85, 9.01], [-1.7, 13.64, 10.34], [1.84, 13.63, 10.07], [3.68, 16.87, 10.35], [0.01, 16.77, 10.18], [3.66, 14.69, 10.83], [-1.49, 17.59, 11.22], [-0.03, 15.06, 11.22], [1.51, 17.63, 11.22], [3.65, 17.14, 12.66], [-1.45, 13.44, 12.64], [1.5, 13.42, 12.75], [3.51, 14.77, 13.19], [-1.77, 17.86, 13.15], [1.82, 17.83, 13.19], [0.05, 14.66, 13.14], [0.03, 18.49, 13.55], [1.52, 15.91, 13.53], [-1.47, 15.93, 13.67], [-2.12, 18.26, 15.08], [-0.02, 14.23, 15.01], [2.35, 17.93, 15.09], [3.75, 14.98, 15.51], [2.09, 16.06, 16.48], [-1.51, 15.74, 15.93], [3.23, 0.02, 16.43], [0.04, 12.78, 16.22], [-0.53, 17.57, 18.33], [-1.31, 13.95, 17.23], [-3.33, 17.11, 17.15], [1.64, 13.69, 17.21], [4.87, 12.73, 31.7], [1.35, 11.73, 31.51], [1.92, 13.79, 31.21], [-0.84, 15.19, 29.9], [0.57, 13.51, 29.55], [4.03, 12.54, 28.68], [-0.37, 15.27, 27.7], [1.03, 13.59, 27.37], [-1.98, 14.91, 26.19], [-0.56, 13.27, 25.86], [2.97, 12.26, 24.93], [-1.47, 15.03, 24.0], [-0.05, 13.4, 23.67], [4.44, 14.78, 22.21], [-1.52, 13.06, 21.97], [1.76, 11.73, 21.3], [-2.69, 14.74, 19.91], [-1.38, 12.95, 19.25], [2.51, 14.06, 19.23], [3.86, 12.51, 18.43], [4.14, 16.5, 31.7], [0.62, 15.5, 31.51], [1.19, 17.56, 31.21], [2.07, 0.1, 29.9], [-0.16, 17.28, 29.55], [3.31, 16.31, 28.68], [2.53, 0.18, 27.7], [0.31, 17.36, 27.37], [-2.71, 18.68, 26.19], [-1.28, 17.04, 25.86], [2.25, 16.04, 24.93], [-2.2, 18.8, 24.0], [-0.78, 17.17, 23.67], [3.64, 18.52, 22.24], [-2.18, 16.88, 21.84], [1.48, 15.88, 21.91], [3.69, 18.68, 19.96], [-2.48, 16.89, 19.26], [1.48, 18.43, 19.11], [2.22, 16.22, 18.79], [7.04, 1.41, 31.7], [3.52, 0.41, 31.51], [4.1, 2.48, 31.21], [1.34, 3.87, 29.9], [2.75, 2.19, 29.55], [6.21, 1.22, 28.68], [1.8, 3.95, 27.7], [3.21, 2.27, 27.37], [0.2, 3.59, 26.19], [1.62, 1.95, 25.86], [5.15, 0.95, 24.93], [0.7, 3.72, 24.0], [2.13, 2.08, 23.67], [6.44, 3.33, 22.37], [0.77, 1.74, 21.95], [4.29, 0.93, 21.87], [6.64, 3.21, 20.15], [1.28, 1.77, 19.62], [4.74, 3.31, 18.96], [3.6, 1.42, 19.47], [6.32, 5.19, 31.7], [2.8, 4.18, 31.51], [3.37, 6.25, 31.21], [0.62, 7.64, 29.9], [2.02, 5.96, 29.55], [5.48, 4.99, 28.68], [1.08, 7.72, 27.7], [2.49, 6.04, 27.37], [-0.53, 7.36, 26.19], [0.89, 5.73, 25.86], [4.43, 4.72, 24.93], [-0.02, 7.49, 24.0], [1.4, 5.85, 23.67], [5.77, 7.16, 22.29], [-0.11, 5.41, 22.02], [3.42, 4.93, 21.38], [-0.87, 7.26, 20.13], [0.35, 5.27, 19.77], [4.61, 6.87, 18.69], [5.99, 5.14, 18.34], [5.59, 8.96, 31.7], [2.07, 7.95, 31.51], [2.65, 10.02, 31.21], [-0.11, 11.42, 29.9], [1.3, 9.74, 29.55], [4.76, 8.77, 28.68], [0.35, 11.5, 27.7], [1.76, 9.82, 27.37], [-1.26, 11.13, 26.19], [0.17, 9.5, 25.86], [3.7, 8.49, 24.93], [-0.75, 11.26, 24.0], [0.67, 9.62, 23.67], [4.95, 11.02, 22.41], [-0.89, 9.3, 22.06], [2.61, 8.13, 21.22], [-1.96, 11.0, 20.22], [-0.4, 9.44, 19.87], [3.61, 10.42, 18.99], [5.23, 9.04, 18.43]], "largest_force_eV_per_A": 0.128}, "notes_on_the_results": {"warnings": ["The joined cell has rearranged, moving an atom of O in Bi₂Ru₂O₇ by 2.4 Å and an atom of O in Gd₂BiO₂ by 3.4 Å, and another search could end elsewhere.", "The crystals have begun to react or mix, and the values include that. These atoms have lost at least half of their shortest bonds to their own crystal, and are bonded to the other: 2 O of Bi₂Ru₂O₇ (from Bi to Gd).", "Alone, the slab of Bi₂Ru₂O₇ has rearranged, moving an atom of Bi by 1.4 Å. Its bare levels are that slab's, and the work is measured against it.", "Relaxation hadn't settled in the joined cell (0.13 eV/Å).", "The method joins the film to the table's slab again only where under 0.5 J/m² of work is left, so this joined cell is the search's own, and may not be the lowest. A lower one would have a higher work, and could have another line-up and dipole.", "The comparison with measurements had each search's own bare slabs and joined cell, so it doesn't test a work that is found this way."]}, "run_times": ["structure search with the learned potential PET-MAD and D3 (232 atoms): 1,627 s on 16 vCPUs (AMD EPYC).", "r²SCAN+rVV10 relaxation of a slab in our DFT code, 11 runs (100 to 232 atoms): 1,010 to 5,288 s each on 16 vCPUs (AMD EPYC, Intel Xeon).", "r²SCAN+rVV10 single point of a slab in our DFT code, 3 runs (232 atoms): 818 to 1,436 s each on 60 vCPUs (AMD EPYC, Intel Xeon).", "r²SCAN+rVV10 relaxation of a slab in our DFT code (132 atoms): 673 s on 16 vCPUs (AMD EPYC).", "r²SCAN+rVV10 single point of a slab in our DFT code (132 atoms): 265 s on 16 vCPUs (AMD EPYC).", "r²SCAN+rVV10 single point of a slab in our DFT code, 3 runs (100 atoms): 368 to 649 s each on 16 vCPUs (AMD EPYC).", "r²SCAN+rVV10 single point of the table's slab in our DFT code (132 atoms): 164 s on 16 vCPUs (AMD EPYC)."]}